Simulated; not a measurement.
{"title": "The resistivity that dilute N adds to HfSi2", "method": "Plane-wave PAW DFT in our DFT code, at 570 eV with a Fermi–Dirac smearing of 0.1 eV. In a small cell of 72 sites, r²SCAN relaxed each defect from one or more shaken starts with no symmetry, and the lowest end was searched for lower electronic and magnetic states in each functional but LAK, which is run without spin, and only where r²SCAN finds no moment. A moment that gains under 0.01 eV is dropped. That form, and up to two within 0.2 eV of it, were then relaxed with their symmetry held in a large cell of 216 sites at the crystal's own lattice, which chose between them. The resistivity is that of a lone defect in the infinite metal, to all orders in the large cell's self-consistent potential (on 3×3×3 k-points), and is averaged over its equivalent sites and orientations. One at.% is one defect for each 100 of the crystal's atoms. At the Hf site, the Si site 4c (number 1) and the Si site 4c (number 2), a separate search in that small cell began with the guest in holes beside the empty site, or in the place of an unlike neighbour that had moved onto it. A few of its lowest new ends were further starts, and were ranked in the large cell too. One is taken if it's lower by about 0.02 eV or more. At the Si site 4c (number 1), a lower form of another sort, with the guest well off that site or a host atom off its own, is given separately, as a pair. Its gain is from the final runs, while the energies of the next lowest ends are the relaxations', so the two can differ. PBEsol, RPBE and LAK take the same structure, scaled to their own volume of the crystal. It's the cold, dilute limit, with no phonons, clusters or Kondo effect, and with no spin–orbit coupling unless that is named.", "our tests": "In our r²SCAN tests on about ten symmetric defects in six good metals, a denser mesh or a smearing of 0.04 eV changed the resistivity by at most 2%, and a cell of half the size by at most 4% (or 5% for one very weak scatterer). On 28 impurities' places, about twice as many fresh starts of the same kinds found nothing lower by more than about 0.01 eV, but other kinds of start often did. The functionals' spread is no bound on the error. Every guest between the sites also had a separate search, which began with it in a host atom's place. That found a lower form for about one in twelve, all in compounds, and their records give that form or tell of it. About half of all the guests between the sites also had a wider search in VASP, which led to a form lower than ours for about 4% of them, so some of the rest probably have one too. Where H, B, C, N, O, F, P, S, Cl or Ar stands for a host atom, it was also searched from farther off that site. That found a lower form or pair at about one site in five, as their records say. Other guests had that search only in a few roomy hosts. About 600 of the searched sites also had a wider search in VASP, which led to a still lower form or pair at about 4% of them, so some of the rest probably have one too.", "lab check": "This method passed its lab check on elemental metals. The main method differed from the measured residual resistivities of 67 solutes and vacancies, in 12 elemental metals, by 30% on average, where our limit for passing is 35%. The 6 vacancies were off by a factor of 1.6 on average (5 too high), and the 12 solutes in cobalt by a factor of 1.6 on average (11 too low). The worst was a magnetic solute, too low by a factor of 4.9 in r²SCAN, but within a quarter in three other functionals. The main method differed from 6 less certain values, among them Ru's only two, by a factor of 2.3 on average. We found no measurement for Rh, Ir or a compound.", "host": {"formula": "HfSi2", "structure": "C49", "space group": "Cmcm (63)", "a, b and c in r²SCAN, Å": [3.657, 14.595, 3.641]}, "defects": [{"defect": "N between the sites", "the added resistivity in the dilute limit, in µΩ·cm per at.%, as a mean over directions": {"r²SCAN": 40.6, "PBEsol": 37.5, "RPBE": 39.7, "LAK": 42.2}, "the methods' range, as % of their mean": 12, "that resistivity along each axis, in r²SCAN": {"a": 38.4, "b": 65.4, "c": 17.9}, "that resistivity from the small cell, in r²SCAN": {"relaxed": 38.7, "relaxed, with spin–orbit coupling": 42.7}, "the relaxed defect, in r²SCAN": {"nearest atoms' distances from it, Å (and those of their sites in the perfect crystal)": ["1 Si at 1.75 (1.61)", "2 Si at 2.00 (2.21)", "2 Hf at 2.13 (1.89)"], "largest move of a host atom, Å": 0.25, "swelling of the crystal at a fixed number of sites, Å³, from the stress": 11.3, "Bader charge, e": -2.25, "host atoms' median Bader charges, e": {"Hf": 1.46}}, "search": {"starts": 7, "of which ended in this form": 2, "next lowest ends, in r²SCAN": [{"eV higher, in the large cell": 0.07, "nearest atoms": {"Si": 2, "Hf": 2}, "shortest distance, Å": 1.72}, {"eV higher, in the small cell": 0.21, "nearest atoms": {"Si": 2, "Hf": 2}, "shortest distance, Å": 1.78}, {"eV higher, in the small cell": 0.6, "nearest atoms": {"Si": 3, "Hf": 1}, "shortest distance, Å": 1.75}]}}, {"defect": "N bound to a vacancy on the Hf site", "the added resistivity in the dilute limit, in µΩ·cm per at.%, as a mean over directions": {"r²SCAN": 78.2, "PBEsol": 73.2, "RPBE": 72.8, "LAK": 77.5}, "the methods' range, as % of their mean": 7, "that resistivity along each axis, in r²SCAN": {"a": 53.4, "b": 129.0, "c": 52.2}, "that resistivity from the small cell, in r²SCAN": {"relaxed": 80.4, "with the host's atoms left on their sites": 81.0, "relaxed, with spin–orbit coupling": 84.1}, "the relaxed defect, in r²SCAN": {"nearest atoms' distances from it, Å (and those of their sites in the perfect crystal)": ["1 Si at 1.77 (1.75)", "2 Si at 1.80 (2.17)"], "largest move of a host atom, Å": 0.39, "distance from the site's middle, Å": 1.65, "swelling of the crystal at a fixed number of sites, Å³, from the stress": -2.2, "Bader charge, e": -2.38, "host atoms' median Bader charges, e": {"Hf": 1.46}}, "search": {"starts": 8, "of which ended in this form": 1, "next lowest ends, in r²SCAN": [{"eV higher, in the large cell": 0.57, "nearest atoms": {"Si": 2}, "shortest distance, Å": 1.72}, {"eV higher, in the large cell": 0.75, "nearest atoms": {"Si": 3}, "shortest distance, Å": 1.77}, {"eV higher, in the small cell": 1.15, "nearest atoms": {"Si": 4}, "shortest distance, Å": 1.87}]}}, {"defect": "N bound to a vacancy on the Si site 4c (number 1)", "the added resistivity in the dilute limit, in µΩ·cm per at.%, as a mean over directions": {"r²SCAN": 60.9, "PBEsol": 55.6, "RPBE": 60.5, "LAK": 64.2}, "the methods' range, as % of their mean": 14, "that resistivity along each axis, in r²SCAN": {"a": 31.0, "b": 133.0, "c": 19.0}, "that resistivity from the small cell, in r²SCAN": {"relaxed": 60.8, "with the host's atoms left on their sites": 52.6, "relaxed, with spin–orbit coupling": 67.4}, "the relaxed defect, in r²SCAN": {"nearest atoms' distances from it, Å (and those of their sites in the perfect crystal)": ["2 Si at 1.84 (2.13)", "1 Hf at 2.17 (2.06)"], "largest move of a host atom, Å": 0.29, "distance from the site's middle, Å": 0.84, "swelling of the crystal at a fixed number of sites, Å³, from the stress": 0.5, "Bader charge, e": -2.0, "host atoms' median Bader charges, e": {"Hf": 1.46}}, "search": {"starts": 6, "of which ended in this form": 2, "next lowest ends, in r²SCAN": [{"eV higher, in the large cell": 0.11, "nearest atoms": {"Si": 2, "Hf": 1}, "shortest distance, Å": 1.85}, {"eV higher, in the small cell": 0.24, "nearest atoms": {"Si": 1, "Hf": 1}, "shortest distance, Å": 1.8}, {"eV higher, in the small cell": 1.13, "nearest atoms": {"Si": 2, "Hf": 3}, "shortest distance, Å": 1.97}]}, "doubts": ["Some of these results are doubtful; see the notes after them."], "notes_on_the_results": {"doubts": ["In r²SCAN it's only metastable, since the same atoms are 0.09 eV lower as a pair: N in a hole 2.0 Å from a vacancy on the Si site 4c (number 1)."]}}, {"defect": "N bound to a vacancy on the Si site 4c (number 2)", "the added resistivity in the dilute limit, in µΩ·cm per at.%, as a mean over directions": {"r²SCAN": 60.3, "PBEsol": 57.7, "RPBE": 56.1, "LAK": 58.1}, "the methods' range, as % of their mean": 7, "that resistivity along each axis, in r²SCAN": {"a": 37.5, "b": 105.0, "c": 38.4}, "that resistivity from the small cell, in r²SCAN": {"relaxed": 63.1, "with the host's atoms left on their sites": 68.8, "relaxed, with spin–orbit coupling": 67.3}, "the relaxed defect, in r²SCAN": {"nearest atoms' distances from it, Å (and those of their sites in the perfect crystal)": ["1 Si at 1.75 (1.67)", "2 Hf at 2.08 (2.03)"], "largest move of a host atom, Å": 0.19, "distance from the site's middle, Å": 1.99, "swelling of the crystal at a fixed number of sites, Å³, from the stress": 4.7, "Bader charge, e": -1.99, "host atoms' median Bader charges, e": {"Hf": 1.46}}, "search": {"starts": 7, "of which ended in this form": 1, "next lowest ends, in r²SCAN": [{"eV higher, in the large cell": 0.37, "nearest atoms": {"Si": 1, "Hf": 2}, "shortest distance, Å": 1.8}, {"eV higher, in the large cell": 0.49, "nearest atoms": {"Si": 1, "Hf": 2}, "shortest distance, Å": 1.79}, {"eV higher, in the small cell": 0.56, "nearest atoms": {"Si": 2, "Hf": 3}, "shortest distance, Å": 1.92}]}}], "lower pairs": [{"defect": "N in a hole 2.0 Å from a vacancy on the Si site 4c (number 1)", "the added resistivity in the dilute limit, in µΩ·cm per at.%, as a mean over directions": {"r²SCAN": 75.0, "PBEsol": 69.6, "RPBE": 72.3, "LAK": 75.8}, "the methods' range, as % of their mean": 8, "its energy less that of N bound to a vacancy on the Si site 4c (number 1), which has the same atoms, eV": {"r²SCAN": -0.09, "PBEsol": -0.1, "RPBE": -0.13}, "that resistivity along each axis, in r²SCAN": {"a": 67.3, "b": 130.0, "c": 27.8}, "that resistivity from the small cell, in r²SCAN": {"relaxed": 76.5, "with the host's atoms left on their sites": 68.3, "relaxed, with spin–orbit coupling": 81.5}, "the relaxed defect, in r²SCAN": {"nearest atoms' distances from it, Å (and those of their sites in the perfect crystal)": ["2 Si at 1.86 (2.01)", "2 Hf at 2.07 (1.83)"], "largest move of a host atom, Å": 0.37, "distance from the site's middle, Å": 2.01, "swelling of the crystal at a fixed number of sites, Å³, from the stress": 6.5, "Bader charge, e": -2.1, "host atoms' median Bader charges, e": {"Hf": 1.46}}, "search": {"starts": 7, "of which ended in this form": 1, "next lowest ends, in r²SCAN": [{"eV higher, in the large cell": 0.09, "nearest atoms": {"Si": 2, "Hf": 1}, "shortest distance, Å": 1.84}]}}], "where it sits": {"about": "Each place's energy over the lowest one's, in eV, with any host atom that it replaces returned to the crystal. Vibrations are left out, and this doesn't say how much dissolves. The energies depend on the host's chemical potentials, and are given at the two outer bounds, where one of its own point defects costs nothing. A compound that forms a second phase first can stop an eV or more short of either. A functional is left out if those defects lack it, or if in it they would form by themselves. A place that is lowest at both bounds is lowest at any composition, and otherwise these don't settle it.", "at the bound that is rich in Hf": {"between the sites": {"r²SCAN": 0.79, "PBEsol": 0.73, "RPBE": 0.69}, "bound to a vacancy on the Hf site": {"r²SCAN": 1.34, "PBEsol": 1.98, "RPBE": 1.29}, "bound to a vacancy on the Si site 4c (number 1)": {"r²SCAN": 1.29, "PBEsol": 1.13, "RPBE": 1.16}, "bound to a vacancy on the Si site 4c (number 2)": {"r²SCAN": 0.0, "PBEsol": 0.0, "RPBE": 0.0}, "in a hole 2.0 Å from a vacancy on the Si site 4c (number 1)": {"r²SCAN": 1.2, "PBEsol": 1.03, "RPBE": 1.03}}, "at the bound that is rich in Si": {"between the sites": {"r²SCAN": 1.29, "PBEsol": 1.21, "RPBE": 1.11}, "bound to a vacancy on the Hf site": {"r²SCAN": 0.0, "PBEsol": 0.0, "RPBE": 0.0}, "bound to a vacancy on the Si site 4c (number 1)": {"r²SCAN": 2.71, "PBEsol": 2.84, "RPBE": 2.44}, "bound to a vacancy on the Si site 4c (number 2)": {"r²SCAN": 1.42, "PBEsol": 1.71, "RPBE": 1.28}, "in a hole 2.0 Å from a vacancy on the Si site 4c (number 1)": {"r²SCAN": 2.62, "PBEsol": 2.73, "RPBE": 2.31}}, "halfway between those": {"between the sites": {"r²SCAN": 0.37, "PBEsol": 0.12, "RPBE": 0.26}, "bound to a vacancy on the Hf site": {"r²SCAN": 0.0, "PBEsol": 0.14, "RPBE": 0.01}, "bound to a vacancy on the Si site 4c (number 1)": {"r²SCAN": 1.33, "PBEsol": 1.13, "RPBE": 1.16}, "bound to a vacancy on the Si site 4c (number 2)": {"r²SCAN": 0.04, "PBEsol": 0.0, "RPBE": 0.0}, "in a hole 2.0 Å from a vacancy on the Si site 4c (number 1)": {"r²SCAN": 1.24, "PBEsol": 1.03, "RPBE": 1.03}}}, "series": ["The resistivity of N between the sites in conductors for wiring", "The resistivity of foreign atoms between the sites of HfSi2", "The resistivity of N in place of an atom in conductors for wiring", "The resistivity of foreign atoms on the Hf site of HfSi2", "The resistivity of foreign atoms on the Si site 4c (number 1) of HfSi2", "The resistivity of foreign atoms on the Si site 4c (number 2) of HfSi2", "The resistivity of N paired with a vacancy or a displaced atom in conductors for wiring"], "structures, in r²SCAN": {"crystal": {"primitive vectors, Å": [[0.0, 0.0, -3.6406], [-3.6569, 0.0, 0.0], [-1.8285, 7.2977, 0.0]], "atoms, Å": ["Hf -3.6569 1.5438 -2.7304", "Hf -1.8285 5.7539 -0.9101", "Si -1.8285 3.645 -2.7304", "Si -3.6569 3.6527 -0.9101", "Si -1.8285 0.7756 -0.9101", "Si -3.6569 6.5221 -2.7304"], "supercell, in primitive vectors": [[-3, 3, 0], [3, 3, 0], [-3, 1, -2]]}, "N between the sites": {"place in the crystal, Å": [-3.657, 5.267, -0.91], "nearest atoms, from there": ["N 0 0 0", "Si 0 -1.753 0", "Si 0 1.145 -1.639", "Si 0 1.145 1.639", "Hf 2.08 0.48 0", "Hf -2.08 0.48 0", "Si 0 2.896 0", "Si -1.906 -1.657 1.829", "Si 1.906 -1.657 -1.829", "Si -1.906 -1.657 -1.829", "Si 1.906 -1.657 1.829", "Si 0 -1.612 -3.631", "Si 0 -1.612 3.631", "Hf 1.821 0.49 -3.575", "Hf -1.821 0.49 3.575", "Hf -1.821 0.49 -3.575", "Hf 1.821 0.49 3.575", "Si -3.727 -1.654 0", "Si 3.727 -1.654 0", "Hf 0 -3.705 -1.823", "Hf 0 -3.705 1.823", "Si -3.743 1.294 1.842", "Si -3.743 1.294 -1.842", "Si 3.743 1.294 -1.842", "Si 3.743 1.294 1.842"]}, "N bound to a vacancy on the Hf site": {"place of the site that lost its atom, Å": [-3.657, 1.544, -2.73], "nearest atoms, from there": ["N 0 0.374 -1.605", "Si 1.533 -0.574 -1.655", "Si -1.533 -0.574 -1.655", "Si 1.699 -0.669 1.738", "Si -1.699 -0.669 1.738", "Si 0 2.035 1.732", "Si 0 2.14 -1.704", "Si 1.867 2.102 0.073", "Si -1.867 2.102 0.073", "Si 1.792 -2.243 -0.025", "Si -1.792 -2.243 -0.025", "Hf 0 -3.088 1.827", "Hf 0 -3.128 -1.824", "Hf -3.635 0.001 -0.008", "Hf 3.635 0.001 -0.008", "Hf 0 0.011 3.648", "Hf 0 -0.009 -3.841", "Si 1.821 -2.2 -3.544", "Si -1.821 -2.2 -3.544", "Si -1.827 2.107 3.651", "Si 1.827 2.107 3.651", "Si 1.816 2.115 -3.669", "Si -1.816 2.115 -3.669", "Si 3.672 2.115 -1.814", "Si -3.672 2.115 -1.814", "Si -3.669 2.118 1.828", "Si 3.669 2.118 1.828"]}, "N bound to a vacancy on the Si site 4c (number 1)": {"place in the crystal, Å": [-1.828, 3.645, -2.73], "nearest atoms, from there": ["N 0.775 -0.336 0", "Si 1.664 0.015 -1.577", "Si 1.664 0.015 1.577", "Si -1.862 0.044 -1.83", "Si -1.862 0.044 1.83", "Hf -1.819 -2.053 0", "Hf -0.033 2.172 -1.87", "Hf -0.033 2.172 1.87", "Hf 1.866 -2.21 0", "Si -1.814 2.794 0", "Si 1.775 2.835 0", "Si -0.007 -2.889 -1.82", "Si -0.007 -2.889 1.82", "Si 0.012 0.002 -3.564", "Si 0.012 0.002 3.564", "Si -3.642 0.024 0", "Si 3.756 -0.031 0", "Si -0.009 -4.437 0", "Hf 1.829 -2.093 -3.61", "Hf 1.829 -2.093 3.61", "Hf 3.642 2.08 -1.801", "Hf 3.642 2.08 1.801", "Hf -1.825 -2.095 -3.646", "Hf -1.825 -2.095 3.646", "Hf -3.69 2.134 1.825", "Hf -3.69 2.134 -1.825"]}, "N bound to a vacancy on the Si site 4c (number 2)": {"place of the site that lost its atom, Å": [-1.828, 0.776, -0.91], "nearest atoms, from there": ["N 1.988 -0.11 0", "Si -0.041 -1.384 1.746", "Si -0.041 -1.384 -1.746", "Hf 1.796 0.771 -1.871", "Hf 1.796 0.771 1.871", "Hf -1.824 0.763 -1.863", "Hf -1.824 0.763 1.863", "Hf -1.818 -2.308 0", "Hf 1.854 -2.321 0", "Si -1.8 2.833 0", "Si 0.001 2.858 -1.815", "Si 0.001 2.858 1.815", "Si 1.808 2.942 0", "Si -3.595 -0.001 0", "Si -0.018 -0.042 -3.664", "Si -0.018 -0.042 3.664", "Si 3.741 -0.08 0", "Si -3.651 -1.545 -1.827", "Si -3.651 -1.545 1.827", "Si 0.004 -4.417 0", "Si 3.722 -1.649 -1.883", "Si 3.722 -1.649 1.883", "Hf 1.804 -2.311 3.623", "Hf 1.804 -2.311 -3.623", "Hf -1.811 -2.313 -3.635", "Hf -1.811 -2.313 3.635"]}, "N in a hole 2.0 Å from a vacancy on the Si site 4c (number 1)": {"place of the site that lost its atom, Å": [-1.828, 3.645, -2.73], "nearest atoms, from there": ["N 0 -2.013 0", "Si 1.852 0.038 -1.789", "Si -1.852 0.038 -1.789", "Si -1.852 0.038 1.789", "Si 1.852 0.038 1.789", "Hf 0 2.116 -1.865", "Hf 0 2.116 1.865", "Hf -2.065 -2.078 0", "Hf 2.065 -2.078 0", "Si -1.804 2.746 0", "Si 1.804 2.746 0", "Si 0 -2.88 -1.643", "Si 0 -2.88 1.643", "Si 0 -0.013 -3.586", "Si 0 -0.013 3.586", "Si -3.709 0.045 0", "Si 3.709 0.045 0", "Hf 1.817 -2.12 -3.577", "Hf -1.817 -2.12 -3.577", "Hf 1.817 -2.12 3.577", "Hf -1.817 -2.12 3.577", "Hf 3.696 2.134 -1.826", "Hf -3.696 2.134 1.826", "Hf 3.696 2.134 1.826", "Hf -3.696 2.134 -1.826", "Si 0 -4.79 0"]}}, "run_times": ["r²SCAN relaxation of the perfect crystal in our DFT code (6 atoms): 64 s on 8 vCPUs (AMD EPYC).", "r²SCAN relaxations from several starts, without symmetry, in our DFT code, 7 runs (72 to 73 atoms): 401 to 5,079 s each on 16 vCPUs (AMD EPYC, AMD EPYC 9755, Intel Xeon 6975P-C).", "r²SCAN relaxation in our DFT code, in which at least one calculation stopped for want of memory, 11 runs: 249 to 736 s each on 16 vCPUs (AMD EPYC, AMD EPYC 9755, Intel Xeon, Intel Xeon 6975P-C, Intel Xeon Platinum 8259CL).", "r²SCAN relaxation in our DFT code, 10 runs (216 to 217 atoms): 32 to 50 s each on one H100.", "r²SCAN search for lower electronic states in our DFT code, 5 runs (72 to 73 atoms): 635 to 883 s each on 16 vCPUs (AMD EPYC, Intel Xeon).", "PBEsol stresses of the perfect crystal, for its volume, in our DFT code (6 atoms): 99 s on 8 vCPUs (AMD EPYC).", "PBEsol search for lower electronic states in our DFT code, 4 runs (72 to 73 atoms): 248 to 635 s each on 16 vCPUs (AMD EPYC, Intel Xeon 6975P-C).", "RPBE stresses of the perfect crystal, for its volume, in our DFT code (6 atoms): 98 s on 8 vCPUs (AMD EPYC).", "RPBE search for lower electronic states in our DFT code, 4 runs (72 to 73 atoms): 214 to 1,220 s each on 16 vCPUs (AMD EPYC, Intel Xeon).", "r²SCAN residual resistivity in our DFT code, 12 runs (72 to 217 atoms): 196 to 2,948 s each on 16 vCPUs (AMD EPYC, AMD EPYC 9755, Intel Xeon, Intel Xeon 6975P-C).", "PBEsol residual resistivity in our DFT code, in which at least one calculation stopped for want of memory, 3 runs: 404 to 584 s each on 16 vCPUs (AMD EPYC, AMD EPYC 9755, Intel Xeon).", "PBEsol residual resistivity in our DFT code (217 atoms): 683 s on 32 vCPUs (Intel Xeon).", "RPBE residual resistivity in our DFT code, in which at least one calculation stopped for want of memory, 5 runs: 486 to 800 s each on 16 vCPUs (AMD EPYC, AMD EPYC 9755, Intel Xeon).", "RPBE residual resistivity in our DFT code (217 atoms): 306 s on 32 vCPUs (AMD EPYC).", "LAK stresses of the perfect crystal, for its volume, in our DFT code (6 atoms): 75 s on 8 vCPUs (AMD EPYC).", "LAK residual resistivity in our DFT code, in which at least one calculation stopped for want of memory, 5 runs: 141 to 331 s each on 16 vCPUs (AMD EPYC, Intel Xeon, Intel Xeon 6975P-C).", "LAK residual resistivity in our DFT code (217 atoms): 894 s on 32 vCPUs (Intel Xeon).", "r²SCAN+SOC residual resistivity in our DFT code, 2 runs (72 to 73 atoms): 1,237 to 2,115 s each on 16 vCPUs (AMD EPYC, Intel Xeon 6975P-C).", "r²SCAN single point on the perfect supercell in our DFT code, 2 runs (72 to 216 atoms): 26 to 86 s each on 16 vCPUs (AMD EPYC).", "PBEsol single point on the perfect supercell in our DFT code (216 atoms): 59 s on 16 vCPUs (AMD EPYC).", "RPBE single point on the perfect supercell in our DFT code (216 atoms): 75 s on 16 vCPUs (AMD EPYC).", "r²SCAN stresses of the perfect crystal, for its volume, in our DFT code (6 atoms): 101 s on 8 vCPUs (AMD EPYC).", "PBEsol search for lower electronic states in our DFT code, in which at least one calculation stopped for want of memory: 332 s on 16 vCPUs (AMD EPYC).", "PBEsol search for lower electronic states in our DFT code (72 atoms): 26 s on one H100.", "PBEsol residual resistivity in our DFT code, 2 runs (216 atoms): 34 to 43 s each on one H100.", "RPBE residual resistivity in our DFT code, 4 runs (216 atoms): 26 to 35 s each on one H100.", "LAK residual resistivity in our DFT code, 4 runs (216 atoms): 37 to 50 s each on one H100.", "r²SCAN+SOC residual resistivity in our DFT code, in which at least one calculation stopped for want of memory, 3 runs: 473 to 999 s each on 16 vCPUs (AMD EPYC, AMD EPYC 9755).", "r²SCAN+SOC residual resistivity in our DFT code, 3 runs (72 atoms): 48 to 107 s each on one H100.", "r²SCAN relaxation in our DFT code (216 atoms): 831 s on 32 vCPUs (AMD EPYC).", "RPBE search for lower electronic states in our DFT code, in which at least one calculation stopped for want of memory: 1,116 s on 16 vCPUs (Intel Xeon Platinum 8259CL).", "RPBE search for lower electronic states in our DFT code (72 atoms): 30 s on one H100.", "r²SCAN residual resistivity in our DFT code, in which at least one calculation stopped for want of memory, 2 runs: 649 to 1,183 s each on 16 vCPUs (AMD EPYC, Intel Xeon 6975P-C).", "r²SCAN residual resistivity in our DFT code, 2 runs (216 atoms): 33 to 50 s each on one H100.", "PBEsol residual resistivity in our DFT code, 2 runs (216 atoms): 420 to 1,116 s each on 16 vCPUs (AMD EPYC, Intel Xeon 6975P-C)."]}